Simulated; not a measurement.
{"formula": "Nb3S5", "space_group": "P1", "property": "surface energy and work function", "of": {"face": "(1 0 -1)", "terminations": ["half a plane of Nb, with 5 S at 1.69 Å beneath it as cut", "half a plane of Nb, with 5 S at 1.24 Å beneath it as cut"]}, "method": {"name": "r²SCAN on a slab", "program": "dft", "known_error": "In our r²SCAN tests, work functions were 0.2 eV too low on average and up to 0.7 (37 faces of 16 crystals), and five elements' mean surface energies within 21% of measurement; compounds' are untested."}, "notes": ["The surface stress is rough: in our test on one face of a metal, it went from 0.8 to 1.9 N/m with the mesh and the thickness.", "The cut leaves half of one plane on each side, and a face that ends in a whole plane can have very different values.", "The cut breaks 6.1 Nb–S (2.38 to 2.56 Å) and 4.1 Nb–Nb (3.25 to 3.37 Å) bonds per nm², for the two new faces together.", "The slab's two sides differ, so its energy and stress are their means, and any pair of numbers is in the order of the terminations.", "The slab is bare and stoichiometric. A learned potential (PET-OMat) chose its cut and starting positions, from which r²SCAN relaxed it, with its middle held. A reconstruction may have been missed, and no other thickness was tried."], "caution": "The crystal's structure or ground state is in some doubt; see the notes after the results.", "structure": {"cell": {"a": 7.903, "b": 8.895, "c": 9.233, "alpha": 93.97, "beta": 94.82, "gamma": 113.5}, "sites": [["Nb", "1a", 0, 0, 0], ["Nb", "1a", 0.0322, 0.8972, 0.5028], ["Nb", "1a", 0.1424, 0.3089, 0.6033], ["Nb", "1a", 0.234, 0.7053, 0.7025], ["Nb", "1a", 0.3404, 0.1043, 0.8012], ["Nb", "1a", 0.4364, 0.5033, 0.895], ["Nb", "1a", 0.5451, 0.9084, 0.002], ["Nb", "1a", 0.5922, 0.3946, 0.5972], ["Nb", "1a", 0.6395, 0.3035, 0.1061], ["Nb", "1a", 0.7407, 0.7069, 0.2005], ["Nb", "1a", 0.84, 0.1035, 0.2998], ["Nb", "1a", 0.9358, 0.5041, 0.4033], ["S", "1a", 0.0061, 0.0543, 0.733], ["S", "1a", 0.0451, 0.9532, 0.2487], ["S", "1a", 0.1079, 0.4531, 0.8308], ["S", "1a", 0.1325, 0.3571, 0.3421], ["S", "1a", 0.2093, 0.8547, 0.9333], ["S", "1a", 0.2298, 0.7527, 0.443], ["S", "1a", 0.3051, 0.2537, 0.0304], ["S", "1a", 0.3254, 0.1427, 0.5353], ["S", "1a", 0.4135, 0.657, 0.1258], ["S", "1a", 0.431, 0.567, 0.6347], ["S", "1a", 0.5103, 0.0508, 0.2306], ["S", "1a", 0.5321, 0.9546, 0.7403], ["S", "1a", 0.6034, 0.453, 0.3316], ["S", "1a", 0.6414, 0.3543, 0.8482], ["S", "1a", 0.7054, 0.8526, 0.4263], ["S", "1a", 0.7324, 0.7477, 0.9322], ["S", "1a", 0.806, 0.2518, 0.5299], ["S", "1a", 0.8384, 0.1701, 0.0402], ["S", "1a", 0.8998, 0.6494, 0.6337], ["S", "1a", 0.934, 0.5557, 0.1444]], "relaxed_in": "r²SCAN", "starting_structure": "a calculated one from the Materials Project", "slab": {"atoms": 64, "thickness_A": 12.0, "surface_cell": {"a": 8.89, "b": 11.64, "gamma": 109.0}}}, "values": {"mean_surface_energy_J_per_m2": 0.7, "work_function_eV": [4.09, 4.66], "mean_tensile_surface_stress_averaged_over_directions_N_per_m": 0.0, "outer_atoms_move_out_from_slab_middle_A": [{"Nb": -0.39}, {"Nb": -0.52}]}, "ground_state": {"method": "r²SCAN", "program": "dft", "energy_above_hull_meV_per_atom": 0, "magnetic_order": "none"}, "notes_on_the_results": {"notes": ["Another cut of this face gives 0.65 J/m², as the mean of its two sides.", "The remaining notes are on the crystal's structure and ground state.", "The ground state's bands, in r²SCAN, touch or overlap only slightly, and that functional can close a real gap."]}, "run_times": {"this_property": ["The learned potential PET-OMat, first guess at the structure, which DFT may not use (32 atoms): 10 s on 4 vCPUs (Intel Xeon).", "The learned potential PET-OMat, screening and relaxations of candidate slabs, 4 runs: from 55 s (at most 112 atoms, 1 face) to 3.6 min (at most 112 atoms, 12 faces) on 16 vCPUs, summing to 8.7 min.", "r²SCAN relaxation in a fixed cell, 6 runs (64 atoms, cell with vacuum): from 88 s (20 k-points, 5 steps) to 4.2 min (20 k-points, 13 steps) on 16 vCPUs, summing to 17 min.", "r²SCAN single point, 8 runs: from 88 s (64 atoms, 35 k-points, cell with vacuum) to 3.0 min (32 atoms, 420 k-points) on 16 vCPUs (AMD EPYC), summing to 18 min.", "r²SCAN single point (32 atoms, 385 k-points): 7 s on one H100 GPU.", "Together these used 12 vCPU-hours and 7 s of an H100.", "These runs were for 6 cuts of its faces together."]}}